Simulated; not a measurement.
{"formula": "BaMg2As2", "space_group": "P-3m1", "property": "Seebeck coefficient against doping and temperature", "of": {"carriers": "electrons"}, "method": {"name": "Boltzmann equation at a constant relaxation time, on r²SCAN's bands with spin–orbit coupling and without rVV10", "program": "The DFT code and BoltzTraP2 26.3.1"}, "notes": ["BoltzTraP2 interpolated the bands from 313 k-points that symmetry leaves distinct, and misses further points near the edges by about 2 meV.", "Each mass is that of one parabolic band with as many electrons and the same conductivity or Seebeck coefficient.", "The values without an axis are for grains of all orientations side by side.", "While one sign of carrier conducts, the coefficient depends on how the relaxation time changes with energy, and not on its length. The second set of values has scattering in proportion to the density of states, which in doped crystals missed measurements by more, nearly always falling short, and sometimes had the wrong sign.", "The highest power factor is sought among the dopings of 10¹⁷ to 10²¹ per cm³ that give the coefficient the carriers' own sign, and leave the Fermi level within 0.5 eV of the gap.", "Doping only moves the Fermi level in the static crystal's bands, which is crude at 10²¹ per cm³. Phonon drag and polarons are left out, and whether the crystal can be so doped or so heated isn't calculated.", "The remaining notes are on the crystal's structure and ground state.", "The gap in r²SCAN+rVV10 is typically 20 to 30% too narrow, by our tests."], "caution": "Some of these results are doubtful; see the notes after them.", "values": {"net_doping_per_cm3": [1e+18, 1e+19, 1e+20, 1e+21], "seebeck_coefficient_microvolt_per_K": {"300 K": [-525, -329, -148, -41], "600 K": [-618, -420, -229, -78], "900 K": [-670, -474, -279, -108]}, "seebeck_coefficient_with_scattering_by_density_of_states_microvolt_per_K": {"300 K": [-472, -278, -107, -21], "600 K": [-563, -366, -177, -49], "900 K": [-616, -420, -227, -77]}, "seebeck_coefficient_by_axis_microvolt_per_K": {"a": {"300 K": [-526, -329, -149, -44], "600 K": [-620, -422, -231, -81], "900 K": [-674, -476, -282, -111]}, "c": {"300 K": [-520, -323, -141, -6], "600 K": [-597, -399, -205, -25], "900 K": [-630, -436, -238, -46]}}, "conductivity_over_relaxation_time_1e18_per_ohm_m_s": {"300 K": [0.069, 0.69, 6.7, 56], "600 K": [0.065, 0.65, 6.3, 54], "900 K": [0.061, 0.6, 5.9, 52]}, "conductivity_over_relaxation_time_by_axis_1e18_per_ohm_m_s": {"a": {"300 K": [0.095, 0.95, 9.3, 79], "600 K": [0.09, 0.9, 8.8, 77], "900 K": [0.085, 0.84, 8.3, 75]}, "c": {"300 K": [0.018, 0.18, 1.7, 9.2], "600 K": [0.015, 0.15, 1.4, 8.0], "900 K": [0.012, 0.12, 1.2, 6.9]}}, "undoped_seebeck_coefficient_microvolt_per_K": {"900 K": -248}, "undoped_seebeck_coefficient_with_scattering_by_density_of_states_microvolt_per_K": {"900 K": -195}, "undoped_seebeck_coefficient_by_axis_microvolt_per_K": {"a": {"900 K": -376}, "c": {"900 K": 454}}, "undoped_conductivity_over_relaxation_time_1e18_per_ohm_m_s": {"900 K": 0.0029}, "undoped_conductivity_over_relaxation_time_by_axis_1e18_per_ohm_m_s": {"a": {"900 K": 0.0036}, "c": {"900 K": 0.0013}}, "undoped_carriers_of_each_sign_per_cm3": {"900 K": 3e+16}, "fermi_level_above_the_conduction_band_bottom_eV": {"300 K": [-0.09, -0.03, 0.05, 0.25], "600 K": [-0.24, -0.12, 0.01, 0.24], "900 K": [-0.42, -0.24, -0.05, 0.22]}, "conductivity_mass_in_electron_masses": {"300 K": [0.41, 0.41, 0.42, 0.5], "600 K": [0.43, 0.44, 0.44, 0.52], "900 K": [0.47, 0.47, 0.47, 0.54]}, "seebeck_mass_in_electron_masses": {"300 K": [1.3, 1.3, 1.3, 1.4], "600 K": [1.3, 1.3, 1.3, 1.4], "900 K": [1.3, 1.3, 1.3, 1.3]}, "highest_power_factor_over_relaxation_time_1e10_W_per_m_K2_s": {"300 K": 15, "600 K": 40, "900 K": 67}, "doping_at_that_power_factor_per_cm3": {"300 K": 1e+20, "600 K": 3e+20, "900 K": 5e+20}, "seebeck_coefficient_at_that_power_factor_microvolt_per_K": {"300 K": -131, "600 K": -140, "900 K": -151}, "gap_of_these_bands_eV": 1.35}, "structure": {"cell": {"a": 4.47, "c": 7.724}, "sites": [["Ba", "1a", 0, 0, 0], ["Mg", "2d", "1/3", "2/3", 0.3772], ["As", "2d", "1/3", "2/3", 0.7265]], "relaxed_in": "r²SCAN+rVV10", "starting_structure": "a calculated one from the Materials Project"}, "ground_state": {"method": "r²SCAN+rVV10", "program": "dft", "energy_above_hull_meV_per_atom": 0, "magnetic_order": "none"}, "notes_on_the_results": {"notes": ["The bands have a gap of 1.35 eV, against a gap of 1.44 eV without spin–orbit coupling.", "Within 0.3 eV of their bottom, the conduction bands have minima at M (3 valleys). Valleys with a barrier of under 15 meV between them count as one.", "The undoped values hang on the gap, and the coefficient above all on the assumption that electrons and holes have the same relaxation time. At 900 K they hold only for a perfect crystal, since a real one's defects can outnumber so few carriers. At 300 and 600 K the gap is too wide for the sums to give them."], "on_the_method": {"known_error": "In our only tests with gaps over 1 eV in r²SCAN, on three oxides and TiCoSb, whose gaps reach 2.2 eV, it fell short of all 14 measured coefficients, typically by a third."}}, "run_times": {"this_property": ["r²SCAN single point, 2 runs (5 atoms): 5 s (75 k-points) and 10 s (375 k-points) on 4 vCPUs (AMD EPYC).", "r²SCAN single point with band energies, 3 runs (5 atoms, 75 k-points): from 6 s (bands at 12 k-points) to 11 s (bands at 68 k-points) on 4 vCPUs (AMD EPYC), summing to 26 s.", "r²SCAN+SOC single point with band energies (5 atoms, 75 k-points, bands at 44 k-points): 14 s on 4 vCPUs (AMD EPYC).", "r²SCAN+SOC single point with band energies, 2 runs (5 atoms, 75 k-points): 13 s (bands at 147 k-points) and 15 s (bands at 162 k-points) on 16 vCPUs (AMD EPYC).", "BoltzTraP2, band interpolation and Boltzmann transport (5 atoms, 7 bands, 313 irreducible k-points): 9 s on 4 vCPUs (Intel Xeon).", "BoltzTraP2, band interpolation and search for valleys (5 atoms, 7 bands, 313 irreducible k-points): 6 s on 4 vCPUs (Intel Xeon).", "Together these used 12 vCPU-minutes."]}}